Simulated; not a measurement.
{"formula": "Cu2ZnSnS4", "space_group": "Pmn2_1", "property": "point defect", "of": {"defect": "Sb on Sn's site"}, "method": {"name": "HSE06 supercell at one k-point, with the atoms held where r²SCAN left them after a search in PBEsol, and corrected for its size", "program": "VASP 6.6.1, with our DFT code for the band gap and the permittivities, and pydefect 0.10.1 for the correction", "known_error": "Twenty donors' levels were 0.13 eV from measured ones on average, but the eight deeper than 0.1 eV were 0.3 off and the worst 1.2."}, "notes": ["Charges from +1 to −1 were calculated, in a supercell of 64 atoms whose images lie 11.9 Å apart. There, at one mean-value k-point, away from Γ, VASP relaxed nine defect structures with PBEsol, and then, with r²SCAN, the best at each charge that the defect held. A relaxation stops, often at its first step in the second functional, once it is predicted to gain under 4 meV more in the first or 8 meV in the second, and that gain is counted. One that runs out of steps may have up to 50 meV left. The size correction (after Kumagai and Oba) uses a static permittivity of 9.9 to 11.2 by axis, from our DFT code's perturbation theory with r²SCAN. That functional gives this crystal a direct gap of only 0.39 eV, so the permittivity is a rough one, from a coarse k-mesh that avoids the points of high symmetry.", "VASP then ran HSE06 on three of the defect's structures and on the perfect cell, with the atoms held. Those are the states that were stable in r²SCAN or might become so, and the hybrid hasn't tested any other charge. The valence-band top is the perfect cell's highest level, moved by r²SCAN's step from its k-point to the true top, and the gap of 1.2 eV is HSE06's by our DFT code. These values leave out spin–orbit coupling, which hardly changes the ground state's gap.", "Only the nearest neighbours are listed, so longer bonds may be left out.", "The remaining notes are on the crystal's structure and ground state.", "A real form can lie above another if it is made at high pressure or temperature. DFT can also misrank two forms, as r²SCAN puts rutile above anatase, and hcp Co above bcc.", "r²SCAN puts Cu's and Ag's filled d levels too high, so such a compound's gap is typically 0.6 to 1.1 eV too narrow, and can close."], "caution": "Some of these results are doubtful; see the notes after them.", "values": {"host_band_gap_eV": 1.22, "stable_charges": [1, 0, -1], "transition_levels": [{"charges": "+1/0", "above_valence_band_eV": 0.53, "below_conduction_band_eV": 0.69}, {"charges": "0/-1", "above_valence_band_eV": 0.61, "below_conduction_band_eV": 0.61}]}, "structure": {"cell": {"a": 7.607, "b": 6.615, "c": 6.304}, "sites": [["Cu", "4b", 0.2508, 0.1683, 0], ["Zn", "2a", 0, 0.3341, 0.4953], ["Sn", "2a", 0, 0.664, 0.9957], ["S", "2a", 0, 0.3177, 0.867], ["S", "2a", 0, 0.671, 0.383], ["S", "4b", 0.2432, 0.1554, 0.3628]], "relaxed_in": "r²SCAN", "starting_structure": "a calculated one from the Materials Project"}, "ground_state": {"method": "r²SCAN", "program": "our DFT code", "energy_above_hull_meV_per_atom": 10, "magnetic_order": "none"}, "notes_on_the_results": {"notes": ["As the Fermi level rises through the gap, the defect's charge goes from +1 to 0, then −1. (+1/0) lies 0.53 eV above the valence-band top and 0.69 eV below the conduction-band bottom. (0/−1) lies 0.61 eV above the valence-band top and 0.61 eV below the conduction-band bottom.", "Counting from the valence-band top, the study from r²SCAN's energies, in the same gap, has (+1/0) at 0.53 eV; (0/−1) at 0.68 eV.", "At a charge of +1, it has 4 S at 2.43 to 2.46 Å, where Sn had 4 S at 2.44 Å. At a charge of 0, with one unpaired electron and 77% of the atoms' spin on four S and one Sb, it has 4 S at 2.51 to 2.55 Å, where Sn had 4 S at 2.44 Å. At a charge of −1, it has 3 S at 2.50 to 2.53 Å, where Sn had 4 S at 2.44 Å (of which 1 S is now 3.08 Å away), and one S atom has moved 0.8 Å away from the defect's site.", "Not every starting structure settled in the search for a distortion that traps an electron at a charge of +1, so a lower state at a charge of 0 may have been missed.", "The charge 0 is stable by only 0.04 eV, which is within this method's error, so it may not be stable at all.", "The remaining notes are on the crystal's structure and ground state.", "Another structure of this formula, a measured one (COD 4328658) in space group I-4, lies 8 meV per atom below the crystal."]}, "run_times": {"this_property": ["Our DFT code, r²SCAN single point (16 atoms, 36 k-points): 27 s on 4 vCPUs (Intel Xeon).", "Our DFT code, HSE06 single point (16 atoms, 54 k-points): 2.9 min on 16 vCPUs (AMD EPYC).", "Our DFT code, r²SCAN single point with band energies (16 atoms, 64 k-points, bands at 4 k-points): 48 s on 4 vCPUs (Intel Xeon).", "Our DFT code, r²SCAN DFPT permittivity and Born charges with their ground state (16 atoms, 36 k-points): 5.3 min on 16 vCPUs (AMD EPYC).", "Our DFT code, r²SCAN DFPT Γ-point phonons with their ground state (16 atoms, 36 k-points): 75 min on 16 vCPUs (AMD EPYC).", "pydefect, finite-size charge corrections, 10 runs: 2 to 3 s each on 4 vCPUs (AMD EPYC), summing to 25 s.", "Its runs, timed or not, include those on the perfect crystal, and the semilocal search for the defect's structures."]}}